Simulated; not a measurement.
{"formula": "CaC2", "space_group": "C2/m", "property": "Seebeck coefficient against doping and temperature", "of": {"carriers": "electrons"}, "method": {"name": "Boltzmann equation at a constant relaxation time, on r²SCAN's bands with spin–orbit coupling", "program": "The DFT code and BoltzTraP2 26.3.1", "known_error": "In our only tests with gaps over 1 eV in r²SCAN, on three oxides and TiCoSb, whose gaps reach 2.2 eV, it fell short of all 14 measured coefficients, typically by a third."}, "notes": ["BoltzTraP2 interpolated the bands from 506 k-points that symmetry leaves distinct, and misses further points near the edges by about 1 meV.", "Each mass is that of one parabolic band with as many electrons and the same conductivity or Seebeck coefficient.", "The values without an axis are for grains of all orientations side by side. In so low a symmetry the axes are the conductivity's principal ones, which are found anew at each doping and temperature.", "While one sign of carrier conducts, the coefficient depends on how the relaxation time changes with energy, and not on its length. The second set of values has scattering in proportion to the density of states, which in doped crystals missed measurements by more, nearly always falling short, and sometimes had the wrong sign.", "The highest power factor is sought among the dopings of 10¹⁷ to 10²¹ per cm³ that give the coefficient the carriers' own sign, and leave the Fermi level within 0.5 eV of the gap.", "Doping only moves the Fermi level in the static crystal's bands, which is crude at 10²¹ per cm³. Phonon drag and polarons are left out, and whether the crystal can be so doped or so heated isn't calculated.", "The remaining notes are on the crystal's structure and ground state.", "The gap in r²SCAN is typically 20 to 30% too narrow, by our tests."], "values": {"net_doping_per_cm3": [1e+18, 1e+19, 1e+20, 1e+21], "seebeck_coefficient_microvolt_per_K": {"300 K": [-491, -296, -122, -31], "600 K": [-582, -384, -196, -60], "900 K": [-635, -437, -244, -87]}, "seebeck_coefficient_with_scattering_by_density_of_states_microvolt_per_K": {"300 K": [-442, -249, -89, -17], "600 K": [-534, -337, -154, -34], "900 K": [-586, -388, -198, -52]}, "seebeck_coefficient_by_axis_microvolt_per_K": {"best conducting": {"300 K": [-491, -296, -122, -30], "600 K": [-581, -384, -195, -59], "900 K": [-634, -436, -243, -85]}, "second": {"300 K": [-492, -296, -122, -31], "600 K": [-582, -385, -196, -61], "900 K": [-636, -438, -245, -88]}, "third": {"300 K": [-492, -296, -122, -31], "600 K": [-582, -385, -196, -61], "900 K": [-636, -438, -245, -89]}}, "conductivity_over_relaxation_time_1e18_per_ohm_m_s": {"300 K": [0.054, 0.54, 5.3, 48], "600 K": [0.053, 0.53, 5.2, 48], "900 K": [0.051, 0.51, 5.1, 47]}, "conductivity_over_relaxation_time_by_axis_1e18_per_ohm_m_s": {"best conducting": {"300 K": [0.072, 0.72, 7.1, 64], "600 K": [0.07, 0.7, 6.9, 63], "900 K": [0.068, 0.68, 6.7, 62]}, "second": {"300 K": [0.046, 0.46, 4.5, 42], "600 K": [0.045, 0.45, 4.5, 41], "900 K": [0.044, 0.44, 4.4, 41]}, "third": {"300 K": [0.044, 0.44, 4.3, 40], "600 K": [0.043, 0.43, 4.3, 40], "900 K": [0.042, 0.42, 4.2, 39]}}, "fermi_level_above_the_conduction_band_bottom_eV": {"300 K": [-0.08, -0.02, 0.07, 0.35], "600 K": [-0.22, -0.1, 0.04, 0.34], "900 K": [-0.38, -0.2, 0.0, 0.33]}, "conductivity_mass_in_electron_masses": {"300 K": [0.52, 0.52, 0.53, 0.58], "600 K": [0.54, 0.54, 0.54, 0.59], "900 K": [0.55, 0.55, 0.55, 0.6]}, "seebeck_mass_in_electron_masses": {"300 K": [0.98, 0.99, 0.99, 1.0], "600 K": [0.99, 0.99, 1.0, 1.0], "900 K": [1.0, 1.0, 1.0, 1.0]}, "highest_power_factor_over_relaxation_time_1e10_W_per_m_K2_s": {"300 K": 7.9, "600 K": 22, "900 K": 39}, "doping_at_that_power_factor_per_cm3": {"300 K": 9e+19, "600 K": 2e+20, "900 K": 4e+20}, "seebeck_coefficient_at_that_power_factor_microvolt_per_K": {"300 K": -132, "600 K": -133, "900 K": -136}, "gap_of_these_bands_eV": 2.61}, "structure": {"cell": {"a": 7.172, "b": 3.824, "c": 7.393, "beta": 107.03}, "sites": [["Ca", "4i", 0.2033, 0, 0.2465], ["C", "4i", 0.0792, 0, 0.5641], ["C", "4i", 0.4516, 0, 0.058]], "relaxed_in": "r²SCAN", "starting_structure": "a calculated one from the Materials Project"}, "ground_state": {"method": "r²SCAN", "program": "dft", "energy_above_hull_meV_per_atom": 90, "magnetic_order": "none"}, "notes_on_the_results": {"notes": ["The bands have a gap of 2.61 eV, against a gap of 2.61 eV without spin–orbit coupling.", "Within 0.3 eV of their bottom, the conduction bands have minima at the zone-boundary point k = (0.5, 0.5, −0.5) (2 valleys). Here k is in the reciprocal axes of the conventional cell. Valleys with a barrier of under 15 meV between them count as one."]}, "run_times": {"this_property": ["r²SCAN+SOC single point with band energies, 3 runs (6 atoms, 100 k-points): from 8 s (bands at 123 k-points) to 18 s (bands at 310 k-points) on 16 vCPUs (AMD EPYC), summing to 39 s.", "BoltzTraP2, band interpolation and Boltzmann transport (6 atoms, 6 bands, 506 irreducible k-points): 11 s on 4 vCPUs (Intel Xeon).", "BoltzTraP2, band interpolation and search for valleys (6 atoms, 6 bands, 506 irreducible k-points): 6 s on 4 vCPUs (Intel Xeon).", "Together these used 12 vCPU-minutes."]}}